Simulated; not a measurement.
{"formula": "Gd3(SeO3)4F", "space_group": "P6_3mc", "property": "magnetic ground state among collinear orders", "method": {"name": "r²SCAN", "program": "dft", "known_error": "On compounds whose moments are Gd's in our tests, it told rightly whether a magnet has a net moment or is an antiferromagnet in 74 of 88, and gave a net moment to 14 of the 68 antiferromagnets. Its competing phases and elements may have used any of our builds. Put on one zero, their energies agreed within 0.13 meV per atom in nine of ten, but about one magnetic run in fifty ended in another state."}, "notes": ["The moments are spins alone, and a site's is that within a sphere whose radius is about 0.4 of its atom's shortest bond.", "The gap in r²SCAN is typically 20 to 30% too narrow, by our tests."], "caution": "Some of these results are doubtful; see the notes after them.", "values": {"magnetic_order": "ferromagnetic", "kind_of_order_is_decided_in_this_method": false, "net_moment_μB_per_formula_unit": 21.0, "magnetisation_T": 0.75, "site_moments_μB": {"Gd": 6.89}, "list_of_orders": [{"order": "spins opposed in none of the Gd–Gd pairs at 3.72 Å, 2/3 at 4.05 Å and 2/3 at 6.41 Å", "energy_meV_per_magnetic_atom": 0.0}, {"order": "parallel spins", "energy_meV_per_magnetic_atom": 0}, {"order": "spins opposed in 1/3 of the Gd–Gd pairs at 3.72 Å, 2/3 at 4.05 Å and 2/3 at 6.41 Å", "energy_meV_per_magnetic_atom": 0.1}, {"order": "spins opposed in 1/3 of the Gd–Gd pairs at 3.72 Å, 1/3 at 4.05 Å and 1/3 at 6.41 Å", "energy_meV_per_magnetic_atom": 0.1}, {"order": "spins opposed in all of the Gd–Gd pairs at 3.72 Å, 2/3 at 4.05 Å and 2/3 at 6.41 Å", "energy_meV_per_magnetic_atom": 0.2}]}, "structure": {"cell": {"a": 10.463, "c": 6.916}, "sites": [["Gd", "6c", 0.4624, 0.5376, 0], ["Se", "2b", "1/3", "2/3", 0.4334], ["Se", "6c", 0.1556, 0.8444, 0.769], ["O", "6c", 0.1831, 0.8169, 0.004], ["O", "6c", 0.4177, 0.5823, 0.3224], ["O", "12d", 0.0821, 0.4156, 0.697], ["F", "2b", "1/3", "2/3", 0.9517]], "relaxed_in": "r²SCAN", "starting_structure": "a calculated one from the Materials Project"}, "ground_state": {"method": "r²SCAN", "program": "dft", "energy_above_hull_meV_per_atom": 0}, "notes_on_the_results": {"notes": ["By their coarse meshes of k-points, the list's energies can be several meV off.", "The lowest orders that were compared lie within 1 meV per magnetic atom of each other, so in this method the crystal would order only below about 10 K, if at all, unless other pairs of spins couple more strongly.", "The magnetic order is undecided, since the lowest states are too close to rank with confidence. One of them has a net moment of 7.0 μB per formula unit, and the values are for another.", "This is the lowest state found from 11 collinear starts. The list's distances and energies, per Gd, are from rougher runs with fewer k-points, on the structure relaxed from parallel spins. With the full k-points, and relaxed only where that promised a gain, the best other state lies within 0.1 meV per Gd of it. In the rougher runs, an opposed order at +0.2 meV per Gd has a gap in r²SCAN that is 0.07 eV wider than parallel spins'. The list leaves out further states, from +0.1 up."]}}